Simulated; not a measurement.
{"formula": "Mg5Zn3", "space_group": "I4/mcm", "property": "optical response and colour of a metal", "method": {"name": "r²SCAN", "program": "dft", "known_error": "In our tests on 21 metals, its reflectance near 633 nm missed the measured one by 4 percentage points in the median, but by 19 to 28 in copper, TiN and AuAl₂, and in an earlier test by 38 in VN."}, "notes": ["The spectrum is that of independent particles, without local fields or spin–orbit coupling. The free electrons' damping isn't calculated, but taken as 0.1 eV. The transitions between bands are smeared by 0.1 eV, and their lifetimes, which would smooth peaks and dips, are left out.", "A reflectance is a flat surface's at normal incidence, and the colour is that of its mirror reflection in daylight. They and ε are means over polarisations. The film is free-standing and has that mean ε, and the sunlight is AM1.5G. The sphere is far smaller than the wavelength, and a value for a range is a mean over photon energy.", "The lowest plasmon is taken as the first energy at which ε₁ rises through zero with an ε₂ under 2, or under 5 if that zero is sharp. The strongest peak of energy loss can lie far higher. Over 8 eV ε₁ often grazes zero, so the plasmon can be many eV wide, and another zero could have counted. Its energy hasn't been tested against measurement."], "caution": "The crystal's structure or ground state is in some doubt; see the notes after the results.", "values": {"unscreened_plasma_energy_of_free_electrons_eV": 5.91, "polarisation_of_plasmon_and_onset": "none, as they are those of the mean ε", "lowest_plasmon_eV": 11.49, "interband_onset_eV": null, "reflectance_percent": {"450 nm": 87, "550 nm": 86, "633 nm": 86, "650 nm": 86}, "permittivity_at_633_nm": {"ε1": -31, "ε2": 15}, "interband_ε2": {"0.5 eV": 198, "0.75 eV": 115, "1 eV": 81, "1.25 eV": 44, "1.5 eV": 27, "2 eV": 14, "3 eV": 4.2, "5 eV": 1.1}, "plasmonic_quality_−ε1/ε2_at_633_nm": 2.1, "colour_CIELAB": {"L*": 95, "a*": 0, "b*": 0, "C*": 0}, "sunlight_absorbed_by_an_opaque_piece_percent": 13, "daylight_through_a_10_nm_film_percent": 19, "width_of_hyperbolic_range_eV": 0.0, "absorption_of_a_small_sphere_in_water_um2_per_um3": {"400 to 700 nm": 5.8, "700 to 1350 nm": 1.3}, "mean_interband_ε2_from_800_to_2500_nm": 83}, "structure": {"cell": {"a": 6.966, "c": 12.727}, "sites": [["Mg", "4c", 0, 0, 0], ["Mg", "16l", 0.1664, 0.6664, 0.1509], ["Zn", "4a", 0, 0, 0.25], ["Zn", "8h", 0.3731, 0.8731, 0]], "relaxed_in": "r²SCAN", "starting_structure": "a guess, made by putting other elements into another crystal's structure, and relaxing or resizing it with learned potentials"}, "ground_state": {"method": "r²SCAN", "program": "dft", "energy_above_hull_meV_per_atom": 45, "magnetic_order": "none"}, "notes_on_the_results": {"notes": ["With the transitions between bands, the lowest plasmon lies at 11.49 eV, where the mean ε₁ rises through zero and ε₂, with the free electrons' part, is 0.25.", "The mean ε₂ of the transitions between bands is already over 1 at 0.3 eV, the lowest energy that is looked at, so no onset is given. A clear window, in which it stays under 1 just above the plasmon, is looked for only where the plasmon lies under 5 eV.", "The absorption of a small sphere of it in water has no strong, clear peak between 0.5 and 5 eV, but rises to 264 μm² per μm³ by 5 eV. The sphere's plasmon needs ε₁ near −3.5 and a small ε₂.", "The remaining notes are on the crystal's structure and ground state.", "Another structure of this formula, one built by analogy with a form of Mg₅Hg₃, in space group P6_3/mcm, lies 13 meV per atom below the crystal."]}, "run_times": {"this_property": ["r²SCAN single point with independent-particle optics (16 atoms, 200 k-points, 100-point k-mesh for the optics, 179 bands, k·p interpolation between the k-points): 2.7 min on 4 vCPUs (Intel Xeon)."]}}